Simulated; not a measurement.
{"formula": "Cu2PtSe4", "space_group": "Imma", "property": "orbital make-up of the electronic states", "method": {"name": "r²SCAN, with Löwdin's projections of the states", "program": "our DFT code", "known_error": "In our tests on 61 crystals, our DFT code and VASP agreed within 0.05 eV on a centre and 1 point on a share nine times in ten, but another choice of orbitals often changes a share by 10 to 60% of itself, and typically moves a centre by 0.1 eV, or by 0.3 for an early metal's d and 0.7 for a metal's p."}, "notes": ["Our DFT code projects the states on free atoms' orbitals, made orthogonal by Löwdin's method, and our own script averages over energy, so counts and shares are approximate.", "A shell's centre is the mean energy of the middle 80% of its filled states, over all its element's atoms, and its marks are the means around their 10% and 90% points. Its count includes its share of the bonds, so a formally empty shell has one too.", "Energies are from the Fermi level, and states are counted down to −12 eV, or −17 for Se 4p. A shell may have gaps between its marks, so its centre is a mean and needn't be a level. Weight in a distant band can pull a mark far out, and the centre too.", "Densities of states are of both spins, and are converged to about 5%, except beside narrow peaks and in dips. Those at the Fermi level are averaged over about 0.1 eV, so beside a steep edge they take in its tail.", "The rest of the states lies in shells that aren't named, such as most elements' outer s, or in no orbital, as between the atoms. Most metals' empty p shells aren't projected on, so their neighbours' counts and shares take in part of that weight.", "These states are calculated without spin–orbit coupling, which would split Pt 5d and Se 4p."], "values": {"filled_shells": {"Cu 3d": {"electrons_per_atom": 9.6, "centre_eV": -2.77, "lower_mark_eV": -4.2, "upper_mark_eV": -1.4}, "Pt 5d": {"electrons_per_atom": 8.4, "centre_eV": -4.18, "lower_mark_eV": -5.9, "upper_mark_eV": -2.1}, "Se 4p": {"electrons_per_atom": 4.5, "centre_eV": -3.53, "lower_mark_eV": -6.1, "upper_mark_eV": -0.6}}, "states_at_the_fermi_level_per_eV_per_atom": 0.49, "mean_states_per_eV_per_atom_in_ranges_from_the_fermi_level": {"−1.5 to 0 eV": 0.58, "−0.3 to 0 eV": 0.62, "0 to 0.3 eV": 0.41, "0 to 1.5 eV": 0.35}, "shares_at_the_fermi_level_percent": {"Se 4p": 67, "Cu 3d": 26, "Pt 5d": 3, "the rest": 4}, "states_at_the_fermi_level_per_eV_per_atom_of_its_element": {"Cu 3d": 0.44, "Pt 5d": 0.096, "Se 4p": 0.58}}, "structure": {"cell": {"a": 7.051, "b": 7.328, "c": 10.796}, "sites": [["Cu", "4c", 0.25, 0.25, 0.25], ["Cu", "4e", 0, 0.25, 0.6478], ["Pt", "4a", 0, 0, 0], ["Se", "8h", 0, 0.02, 0.2317], ["Se", "8i", 0.2437, 0.25, 0.0041]], "relaxed_in": "r²SCAN", "starting_structure": "a calculated one from the Alexandria database"}, "ground_state": {"method": "r²SCAN", "program": "our DFT code", "energy_above_hull_meV_per_atom": 51, "magnetic_order": "none"}, "notes_on_the_results": {"notes": ["Within 1.5 eV of the Fermi level the density of states, per eV and atom and averaged over about 0.1 eV, is highest (0.81) at the lower end of that range. Within 1.5 eV of the Fermi level it is lowest (0.25) at +1.25 eV."]}, "run_times": {"this_property": ["Our DFT code, r²SCAN single point with density of states (14 atoms, 7×7×7 k-mesh, 12×12×12 k-mesh for the density of states): 50 s on 16 vCPUs (AMD EPYC)."]}}